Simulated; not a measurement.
{"formula": "PdGeTe", "space_group": "P2_13", "property": "relaxed structure and formation energy", "method": {"name": "r²SCAN", "program": "dft", "known_error": "On compounds other than oxides and halides in our tests, it missed measured formation enthalpies by 0.06 eV per atom and volumes by 1.6% on average. Its competing phases and elements may have used any of our builds. Put on one zero, their energies agreed within 0.13 meV per atom in nine of ten, but about one magnetic run in fifty ended in another state."}, "notes": ["A learned potential took the relaxation's first steps, and DFT finished it. No distortion of lower symmetry was looked for, except any that an order of spins or orbitals brings, so the crystal may be unstable against one.", "The values with spin–orbit coupling rest on a further run, with no atom moved. All the others leave it out.", "The hull is built from a list of measured and predicted phases of these elements, in the same method. Most of those were relaxed by a learned potential and then loosely by DFT, which in a few left the potential's cell as it was.", "In our tests the cohesive energies of 22 transition metals missed by 0.4 eV per atom on average, and a compound carries its elements' errors in proportion.", "The states at the Fermi level are averaged over about 0.1 eV."], "structure": {"cell": {"a": 6.328}, "sites": [["Pd", "4a", 0.0138, 0.0138, 0.0138], ["Ge", "4a", 0.6199, 0.6199, 0.6199], ["Te", "4a", 0.3738, 0.3738, 0.3738]], "relaxed_in": "r²SCAN", "before_relaxation": {"source": "a calculated one from the Alexandria database", "space_group": "P2_13", "cell": {"a": 6.366}, "sites": [["Pd", "4a", 0.0133, 0.0133, 0.0133], ["Ge", "4a", 0.6207, 0.6207, 0.6207], ["Te", "4a", 0.3722, 0.3722, 0.3722]]}}, "values": {"formation_energy_eV_per_atom": -0.289, "energy_above_hull_meV_per_atom": 44, "cohesive_energy_eV_per_atom": 3.71, "band_gap_eV": 0.0, "states_at_fermi_level_per_eV_per_atom": 0.22, "unenhanced_sommerfeld_coefficient_mJ_per_K2_per_mol_of_atoms": 0.53, "density_g_per_cm3": 8.04, "volume_Å3_per_atom": 21.11, "magnetic_order": "none", "formation_energy_with_spin_orbit_eV_per_atom": -0.285, "band_gap_with_spin_orbit_eV": 0.0, "states_at_fermi_level_with_spin_orbit_per_eV_per_atom": 0.22, "dimensions_of_bonding": 3, "is_polar": false, "nearest_neighbours_Å": {"Pd–Ge": 2.56, "Ge–Te": 2.7}, "neighbours": {"Pd": "3 Ge at 2.56 Å and 3 Te at 2.70 Å", "Ge": "3 Pd at 2.56 Å and 1 Te at 2.70 Å [6 more Te at 3.51 to 3.58 Å]", "Te": "1 Ge at 2.70 Å and 3 Pd at 2.70 Å"}, "shortest_distances_of_other_pairs_Å": {"Ge–Ge": 3.88}, "lowest_mixture_of_other_formulas": [{"formula": "PdGe", "space_group": "Pnma", "share_of_atoms": 0.444, "formation_energy_eV_per_atom": -0.418, "structure_is_from": "the Materials Project"}, {"formula": "PdTe2", "space_group": "P-3m1", "share_of_atoms": 0.333, "formation_energy_eV_per_atom": -0.334, "structure_is_from": "the Materials Project"}, {"formula": "GeTe", "space_group": "R-3m", "share_of_atoms": 0.222, "formation_energy_eV_per_atom": -0.066, "structure_is_from": "Alexandria"}], "energy_above_that_mixture_meV_per_atom": 23}, "notes_on_the_results": {"notes": ["Through its 3 Te, Pd shares corners with 6 Pd (Pd–Te–Pd 117°). That count leaves out Ge.", "The formation energy is relative to fcc Pd (ferromagnetic in r²SCAN, unlike the real metal; the moments lower that metal by about 10 meV per Pd atom), diamond Ge and trigonal Te.", "The crystal lies 44 meV per atom above another structure of this formula, one built by analogy in space group Pbca. That structure has a formation energy of −0.333 eV per atom and 21.5 Å³ per atom, and is listed with 24 atoms in its primitive cell. On its own mesh of k-points, that structure's gap is zero in r²SCAN.", "The relaxed crystal is itself among the listed phases, one built by analogy with a form of PtGeTe.", "No lower state came from starting with parallel spins.", "It has no gap, as the valence and conduction bands overlap, by at least 0.43 eV.", "With spin–orbit coupling it has no gap, as the valence and conduction bands overlap by at least 0.43 eV. Without it there is none, as they overlap by at least 0.43 eV. The two overlaps come from different k-points, so a change in them needn't all be the coupling's."]}, "run_times": {"relaxation_and_ground_state": ["The learned potential PET-MAD, first guess at the structure, which DFT may not use (12 atoms): 15 s on 4 vCPUs (AMD EPYC).", "r²SCAN single point, 5 runs (12 atoms): from 20 s (128 k-points, light settings) to 41 s (128 k-points, spin-polarised, light settings) on 4 vCPUs (Intel Xeon), summing to 2.2 min.", "r²SCAN relaxation (12 atoms, 250 k-points, 5 steps): 14 s on 16 vCPUs (Intel Xeon).", "r²SCAN single point with band energies, 2 runs (12 atoms, 250 k-points): 9 s (bands at 60 k-points) and 70 s (bands at 197 k-points) on 16 vCPUs.", "r²SCAN single point with band energies, 2 runs (12 atoms, 250 k-points): 32 s (bands at 12 k-points) and 43 s (bands at 25 k-points) on 4 vCPUs (Intel Xeon).", "r²SCAN single point with density of states (12 atoms, 5×5×5 k-mesh, 10×10×10 k-mesh for the density of states): 21 s on 16 vCPUs (Intel Xeon).", "r²SCAN+SOC single point with density of states (12 atoms, 5×5×5 k-mesh, 10×10×10 k-mesh for the density of states): 58 s on 16 vCPUs (Intel Xeon).", "r²SCAN+SOC single point with band energies (12 atoms, 5×5×5 k-mesh, bands at 12 k-points): 17 s on 16 vCPUs (Intel Xeon).", "Together these used 65 vCPU-minutes."]}}